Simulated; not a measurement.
{"formula": "ZrSi2O6", "space_group": "C2/c", "property": "point defect", "of": {"defect": "P on Si's site"}, "method": {"name": "DD-RSH-CAM supercell at one k-point, with the atoms held where r²SCAN left them after a search in PBEsol, and corrected for its size", "program": "VASP 6.6.1, with our DFT code for the band gap and the permittivities, and pydefect 0.10.1 for the correction", "known_error": "Seventeen donors' levels were 0.19 eV from measured ones on average, but the six deeper than 0.1 eV were 0.4 off and the worst 1.7."}, "notes": ["Charges from +1 to −3 were calculated, in a supercell of 72 atoms whose images lie 9.9 Å apart. There, at one mean-value k-point, away from Γ, VASP relaxed 23 defect structures with PBEsol, and then, with r²SCAN, the best at each charge that the defect held. A relaxation stops, often at its first step in the second functional, once it is predicted to gain under 4 meV more in the first or 8 meV in the second, and that gain is counted. One that runs out of steps may have up to 50 meV left. The size correction (after Kumagai and Oba) uses a static permittivity of 6.6 to 8.1 by axis.", "VASP then ran DD-RSH-CAM on six of the defect's structures and on the perfect cell, with the atoms held. Those are the states that were stable in r²SCAN or might become so, and the hybrid hasn't tested any other charge. The valence-band top is the perfect cell's highest level, moved by r²SCAN's step from its k-point to the true top, and the gap of 9.2 eV is DD-RSH-CAM's by our DFT code. DD-RSH-CAM's share of exact exchange falls from 100% at short range to 34% at long range, which is the inverse of the crystal's electronic permittivity, and is half way between at 0.3 Å. Where a band edge is made of d levels whose shell isn't full, DD-RSH-CAM's gap can be far too wide: by 1 to 3 eV in the monoxides from MnO to NiO (Liu et al., 2020, J. Phys.: Condens. Matter 32, 015502). In our tests it is 0.7 eV too wide in TiO₂, whose shell is empty, and in LiCoO₂, whose cobalt has no moment, it is 6.5 eV where HSE06 gives 4.2.", "Each charge's spin was chosen at a k-point that splits degenerate levels, and in PBEsol unless another came close there, so a higher one may be the true one. Only the nearest neighbours are listed, so longer bonds may be left out.", "The remaining notes are on the crystal's structure and ground state.", "The gap in r²SCAN is typically 20 to 30% too narrow, by our tests."], "caution": "Some of these results are doubtful; see the notes after them.", "structure": {"cell": {"a": 9.901, "b": 9.202, "c": 5.373, "beta": 109.2}, "sites": [["Zr", "4e", 0, 0.1175, 0.25], ["Si", "8f", 0.2011, 0.4208, 0.2432], ["O", "8f", 0.1228, 0.0643, 0.6418], ["O", "8f", 0.1447, 0.2553, 0.2124], ["O", "8f", 0.1442, 0.4998, 0.9595]], "relaxed_in": "r²SCAN", "starting_structure": "a calculated one from the Alexandria database"}, "values": {"host_band_gap_eV": 9.17, "stable_charges": [1, 0, -1], "further_charges_may_be_stable": true, "transition_levels": [{"charges": "+1/0", "above_valence_band_eV": 7.25, "below_conduction_band_eV": 1.93}, {"charges": "0/-1", "above_valence_band_eV": 7.77, "below_conduction_band_eV": 1.41}]}, "ground_state": {"method": "r²SCAN", "program": "our DFT code", "energy_above_hull_meV_per_atom": 58, "magnetic_order": "none"}, "notes_on_the_results": {"notes": ["A charge of −2 or −3 isn't counted, since in r²SCAN the last carrier at −2 lies on the host, and is repelled by the defect.", "As the Fermi level rises through the gap, the defect's charge seems to go from +1 to 0, then −1, then −2, then −3. (+1/0) lies 7.25 eV above the valence-band top and 1.93 eV below the conduction-band bottom. (0/−1) lies 7.77 eV above the valence-band top and 1.41 eV below the conduction-band bottom. (−1/−2) isn't settled, and came out 8.21 eV above the valence-band top and 0.97 eV below the conduction-band bottom. (−2/−3) isn't settled, and came out 9.07 eV above the valence-band top and 0.11 eV below the conduction-band bottom.", "Counting from the valence-band top, the study from r²SCAN's energies, in HSE06's gap of 6.8 eV, has (+1/0) at 5.03 eV; (0/−1) unsettled at 6.41 eV; (−1/−2) at 6.45 eV. That puts (+1/0) 1.75 eV and (−1/−2) 0.34 eV below HSE06's conduction-band bottom. That study's energy at a charge of 0 isn't plain r²SCAN's, whose self-interaction tends to spread a carrier. The trapped electron's energy is taken from its orbital, as calculated in the same structure without that carrier. Not all of that study's levels are settled.", "At a charge of +1, it has 4 O at 1.52 to 1.55 Å, where Si had 4 O at 1.61 to 1.65 Å. At a charge of 0, with one unpaired electron and 84% of the atoms' spin on one Zr, it has 4 O at 1.48 to 1.56 Å, where Si had 4 O at 1.61 to 1.65 Å. At a charge of −1, it has 3 O at 1.57 to 1.63 Å, where Si had 4 O at 1.61 to 1.65 Å (of which 1 O is now 2.51 Å away), and lies 0.4 Å off the site, and one O atom has moved 0.9 Å away from the defect's site. At a charge of −2, with one unpaired electron and 90% of the atoms' spin on two Zr, it has 3 O at 1.54 to 1.64 Å, where Si had 4 O at 1.61 to 1.65 Å (of which 1 O is now 2.54 Å away), and lies 0.4 Å off the site, and one O atom has moved 0.9 Å away from the defect's site. At a charge of −3, with two unpaired electrons and 88% of the atoms' spin on three Zr, it has 3 O at 1.63 Å, where Si had 4 O at 1.61 to 1.65 Å (of which 1 O is now 2.49 Å away), and lies 0.3 Å off the site, and one O atom has moved 1.5 Å away from the defect's site.", "At a charge of −3, DD-RSH-CAM leaves a force of 1.8 eV/Å, net of any in the perfect cell, on an atom, so that state might gain up to some tenths of an eV by relaxing. With self-interaction taken out, the study in r²SCAN traps an electron 1.75 eV from the conduction-band bottom, at a charge of 0. Methods can differ by half an eV or more on such a carrier, even on one structure.", "At a charge of +1 at least one starting structure didn't settle, or rearranged the whole cell, and is left out. That near the conduction-band bottom, and at so high a charge, (−2/−3) may not lie in the gap at all, given the error of the correction for the cell's size.", "In the study in r²SCAN, the last electron at a charge of −1 is bound hardly more deeply, if at all, than one that traps itself in the perfect crystal, which gains 0.96 eV with its self-interaction avoided. So it may belong or pass to the host, and that charge may not be stable."]}, "run_times": {"this_property": ["Our DFT code, r²SCAN DFPT permittivity and Born charges with their ground state (18 atoms, 45 k-points, further k-points of its own for the field's response): 13 s on 4 vCPUs (AMD EPYC 9R45).", "Our DFT code, RPA@r²SCAN dielectric matrix at one q-point with its ground state (18 atoms, 2 k-points, 964 empty bands, 150 eV screening cutoff): 22 s on 16 vCPUs (Intel Xeon).", "Our DFT code, DD-RSH-CAM single point (18 atoms, 24 k-points): 52 s on 16 vCPUs (AMD EPYC).", "Our DFT code, DD-RSH-CAM's screened stand-in single point with band energies (18 atoms, 24 k-points, bands at 3 k-points): 79 s on 16 vCPUs (Intel Xeon).", "Our DFT code, r²SCAN single point (18 atoms, 45 k-points): 8 s on 4 vCPUs (Intel Xeon 6975P-C).", "Our DFT code, HSE06 single point with band energies (18 atoms, 24 k-points, bands at 3 k-points): 52 s on 16 vCPUs (Intel Xeon).", "Our DFT code, r²SCAN single point with band energies (18 atoms, 90 k-points, bands at 4 k-points): 53 s on 4 vCPUs (AMD EPYC 7R43).", "Our DFT code, r²SCAN DFPT Γ-point phonons, permittivity and Born charges with their ground state (18 atoms, 45 k-points, further k-points of its own for the field's response): 26 s on 16 vCPUs (AMD EPYC).", "pydefect, finite-size charge corrections, 35 runs: 2 to 3 s each on 4 vCPUs, summing to 85 s.", "Its runs, timed or not, include those on the perfect crystal, and the semilocal search for the defect's structures."]}}